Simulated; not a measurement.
{"material": "amorphous Al₈₄Zr₁₆ oxide", "nominal_atomic_percent": {"Al": 32.56, "O": 61.24, "Zr": 6.2}, "how_its_cells_were_made": "The learned potential PET-MAD-S 1.6 cooled 6 melts of about 98 atoms (starting temperature 2900 to 3500 K) at 65 to 76 K/ps, with its pressure corrected to DFT's, to 45% of their starting temperature, and then to 300 K in a few ps. VASP, in r²SCAN+rVV10 without spin, then relaxed each glass's atoms and volume at 0 K. Springs kept the hot anions from pairing. So fast a quench leaves more disorder than a real glass has, and the composition may really crystallise or unmix.", "cell": "Number 2 of 6. One cell's values scatter about the glass's.", "atoms_in_the_cell": {"Al": 32, "O": 60, "Zr": 6}, "structure": {"method": "A learned potential's quench, last relaxed in r²SCAN+rVV10 by our DFT code.", "cubic_cell_side_angstrom": 10.217, "positions_angstrom": {"Al": [[0.1, 7.31, 6.16], [1.61, 4.33, 6.55], [9.07, 3.49, 8.19], [8.16, 0.77, 9.47], [6.21, 3.9, 1.19], [5.21, 0.53, 1.08], [0.11, 5.74, 9.06], [4.6, 5.61, 6.18], [9.32, 4.37, 1.12], [4.65, 6.0, 3.05], [7.7, 9.99, 2.0], [2.3, 8.22, 9.52], [4.22, 3.01, 2.9], [3.33, 5.97, 8.65], [9.73, 5.51, 3.98], [3.63, 0.26, 8.18], [7.53, 7.06, 0.63], [2.42, 5.15, 1.22], [2.13, 6.57, 4.45], [0.68, 0.87, 9.13], [1.43, 2.35, 1.62], [6.3, 9.95, 6.71], [6.01, 0.92, 4.45], [1.66, 1.25, 6.06], [3.41, 8.71, 5.64], [0.22, 0.31, 3.27], [6.5, 4.93, 8.95], [5.36, 7.75, 8.11], [4.83, 8.92, 3.25], [8.52, 2.71, 3.07], [4.2, 2.37, 6.04], [2.32, 9.23, 2.31]], "O": [[1.68, 8.3, 0.93], [0.59, 1.18, 7.4], [7.68, 0.15, 7.88], [7.53, 9.97, 5.18], [1.63, 6.72, 8.85], [3.13, 8.42, 3.79], [6.82, 7.86, 9.4], [8.89, 0.86, 2.68], [5.03, 9.51, 7.81], [5.14, 9.43, 4.97], [9.67, 8.93, 6.69], [2.33, 2.85, 5.79], [1.68, 0.78, 2.4], [9.03, 7.01, 4.81], [6.91, 8.1, 6.91], [0.82, 5.47, 5.4], [6.99, 0.42, 0.5], [1.72, 2.02, 10.13], [7.51, 4.34, 7.65], [10.17, 3.11, 2.17], [8.92, 5.78, 2.24], [5.1, 3.87, 6.0], [0.38, 0.91, 4.87], [4.39, 7.43, 6.43], [6.14, 0.02, 2.8], [6.47, 5.77, 5.38], [5.76, 7.4, 3.26], [5.77, 3.48, 9.67], [0.74, 5.34, 0.67], [6.6, 5.57, 0.47], [3.04, 5.16, 7.1], [9.23, 7.14, 10.09], [3.22, 4.68, 9.9], [3.47, 6.32, 1.88], [4.37, 1.89, 4.21], [7.81, 3.36, 1.59], [8.77, 4.08, 4.3], [8.93, 4.64, 9.63], [9.54, 6.64, 7.63], [3.9, 7.6, 9.2], [2.69, 3.52, 2.1], [5.27, 5.85, 8.08], [1.01, 6.22, 3.13], [9.25, 2.08, 9.29], [3.69, 5.72, 4.52], [9.56, 9.84, 9.6], [0.53, 8.86, 3.05], [3.69, 2.07, 7.8], [0.48, 4.24, 7.9], [8.11, 8.3, 1.85], [2.09, 9.83, 8.87], [5.81, 1.42, 6.22], [1.77, 7.78, 5.73], [4.32, 0.75, 9.8], [4.97, 2.27, 1.48], [5.33, 4.41, 2.7], [7.13, 2.27, 4.12], [8.69, 2.56, 6.6], [4.03, 9.59, 1.81], [2.98, 0.11, 6.3]], "Zr": [[3.84, 2.72, 9.67], [7.15, 3.72, 5.7], [7.07, 7.57, 4.97], [10.19, 7.38, 1.74], [8.62, 8.3, 8.38], [9.06, 0.64, 6.25]]}}, "density": {"method": "The volume that VASP's r²SCAN+rVV10 gave after the learned potential's quench.", "known_error": "It was 4% from the measured density (root mean square) in 45 oxide glasses and dense films.", "g_per_cm3": 3.69}, "thermal_conductivity": {"method": "Calculated by the harmonic theory of Allen and Feldman, in r²SCAN+rVV10 without spin, by our plane-wave PAW DFT code. That relaxed the cell's atoms again at its volume, to 0.003 eV/Å, and found its force constants by perturbation theory, at 500 eV and Γ. They were interpolated to 4×4×4 wavevectors, with the long-ranged forces of the Born charges. A mode's diffusivity sums its couplings to the others by the heat flux, and we gave that sum's delta function a Gaussian's standard deviation of 1.5 meV, which is four spacings of the lower half of the modes. The modes have Bose–Einstein statistics, and the structure is frozen at every temperature. Anharmonicity, the long free paths of sound waves, any electrons' heat and a film's interfaces are left out.", "known_error": "It usually reads low, and it failed its check on films. For about 55 bulk oxide glasses at room temperature, it gave a median 0.8 of the measured value, and 0.65 to 1.1 for eight in ten. About a quarter of those were measured as diffusivities, which we multiplied by our own heat capacities. For 19 oxide and nitride films the median was 0.8 too, but that range was 0.5 to 1.6, and it predicted the changes between one laboratory's films no better than assuming none. In–Zn and In–Ga–Zn oxides read 0.45 to 0.75, and no oxide of Hf or Zr could be checked. Other temperatures are nearly unchecked, and the cold values can be much lower still, as Si₃N₄'s was at 100 K.", "at_300_k_w_per_m_k": 1.33, "along_x_y_and_z_at_300_k_w_per_m_k": [1.33, 1.4, 1.28], "by_temperature_w_per_m_k": {"100 K": 0.496, "150 K": 0.796, "200 K": 1.03, "250 K": 1.21, "300 K": 1.33, "400 K": 1.5, "500 K": 1.6, "600 K": 1.65}}, "dielectric_response": {"method": "Perturbation theory in r²SCAN+rVV10 by our DFT code, on a shifted 2×2×2 mesh, with the ions' part from the harmonic modes at Γ. One soft mode can dominate that part in a cell.", "known_error": "These weren't themselves checked against measurements. In 356 oxide cells both constants were a median 2% above those of a method in VASP, whose static constant erred by about 25% against measured oxides. That one was 1.6 to 1.8 times too high for five of nine films with much La or Zr, and only 0.4 to 0.6 of the four highest measured constants, those of Nb₂O₅, SrTa₂O₆, LaLuO₃ and a bismuth borate.", "electronic_dielectric_constant": 3.15, "static_dielectric_constant": 10.4, "mean_born_charges_e": {"Al": 2.84, "O": -1.98, "Zr": 4.63}}, "run_times": ["r²SCAN+rVV10 relaxation, perturbation theory with a field and Allen–Feldman sums in our DFT code (98 atoms): 365 s on 16 vCPUs (AMD EPYC)."]}